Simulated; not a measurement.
{"formula": "Ti8Sn2Sb", "space_group": "C2/m", "property": "relaxed structure and formation energy", "method": {"name": "r²SCAN", "program": "dft", "known_error": "On alloys and other crystals with few anions or none in our tests, it missed measured formation enthalpies by 0.05 eV per atom and volumes by 1.5% on average. Its competing phases and elements may have used any of our builds. Put on one zero, their energies agreed within 0.13 meV per atom in nine of ten, but about one magnetic run in fifty ended in another state."}, "notes": ["A learned potential took the relaxation's first steps, and DFT finished it. No distortion of lower symmetry was looked for, except any that an order of spins or orbitals brings, so the crystal may be unstable against one.", "The values with spin–orbit coupling rest on a further run, with no atom moved and the spins started along c. All the others leave it out.", "The hull is built from a list of measured and predicted phases of these elements, in the same method. Most of those were relaxed by a learned potential and then loosely by DFT, which in a few left the potential's cell as it was.", "In our tests the cohesive energies of 22 transition metals missed by 0.4 eV per atom on average, and a compound carries its elements' errors in proportion.", "The states at the Fermi level are averaged over about 0.1 eV.", "A label such as Ti1 counts that element's sites, in the structure's order.", "The formation energy is relative to ω-Ti (lower in r²SCAN than its usual form), grey Sn and rhombohedral Sb.", "Our list of phases has no other structure of this formula, so none was compared.", "r²SCAN puts grey tin, the reference for Sn, about 0.1 eV per atom too far below white tin, the metal (against the real difference in Mehl et al., arXiv:2010.07168). So a metal's formation energy can be about 0.1 eV too high for each Sn atom, as our fit to measured intermetallics also finds, with a wide scatter. That changes its energy above the hull only where elemental Sn is a competing phase.", "r²SCAN can give a metal moments that are too large, or that the real one lacks, and can choose the wrong order."], "structure": {"cell": {"a": 16.027, "b": 4.758, "c": 5.295, "beta": 94.31}, "sites": [["Ti", "4i", 0.0888, 0, 0.5352], ["Ti", "4i", 0.1731, 0, 0.1029], ["Ti", "4i", 0.2664, 0, 0.6664], ["Ti", "4i", 0.4542, 0, 0.7289], ["Sn", "4i", 0.3507, 0, 0.2088], ["Sb", "2a", 0, 0, 0]], "relaxed_in": "r²SCAN", "before_relaxation": {"source": "a calculated one from the Alexandria database", "space_group": "C2/m", "cell": {"a": 15.934, "b": 4.814, "c": 5.226, "beta": 94.74}, "sites": [["Ti", "4i", 0.0877, 0, 0.5379], ["Ti", "4i", 0.173, 0, 0.1035], ["Ti", "4i", 0.2657, 0, 0.6589], ["Ti", "4i", 0.454, 0, 0.7304], ["Sn", "4i", 0.3515, 0, 0.2048], ["Sb", "2a", 0, 0, 0]]}}, "values": {"formation_energy_eV_per_atom": -0.354, "energy_above_hull_meV_per_atom": 47, "cohesive_energy_eV_per_atom": 4.58, "band_gap_eV": 0.0, "states_at_fermi_level_per_eV_per_atom": 0.56, "unenhanced_sommerfeld_coefficient_mJ_per_K2_per_mol_of_atoms": 1.32, "density_g_per_cm3": 6.12, "volume_Å3_per_atom": 18.3, "magnetic_order": "antiferromagnetic", "kind_of_order_is_decided_in_this_method": true, "net_moment_μB_per_formula_unit": 0.0, "formation_energy_with_spin_orbit_eV_per_atom": -0.353, "band_gap_with_spin_orbit_eV": 0.0, "states_at_fermi_level_with_spin_orbit_per_eV_per_atom": 0.56, "dimensions_of_bonding": 3, "is_polar": false, "nearest_neighbours_Å": {"Ti–Ti": 2.74, "Ti–Sb": 2.79, "Ti–Sn": 2.86}, "neighbours": {"Ti1": "8 Ti at 2.74 to 3.42 Å, 2 Sn at 2.87 Å and 2 Sb at 2.93 and 3.07 Å", "Ti2": "8 Ti (4 at 2.74 to 2.85 and 4 at 3.20 to 3.30 Å), 1 Sb at 2.79 Å and 3 Sn (1 at 2.86 and 2 at 2.90 Å)", "Ti3": "8 Ti at 2.81 to 3.23 Å and 4 Sn (1 at 2.86, 1 at 3.08 and 2 at 3.13 Å)", "Ti4": "9 Ti at 2.82 to 3.42 Å, 2 Sb at 2.85 Å and 3 Sn (1 at 3.11, 1 at 3.12 and 1 at 3.14 Å)", "Sn": "12 Ti at 2.86 to 3.14 Å", "Sb": "10 Ti at 2.79 to 3.07 Å"}, "shortest_distances_of_other_pairs_Å": {"Sn–Sb": 3.61}, "lowest_mixture_of_other_formulas": [{"formula": "Ti3Sn", "space_group": "Pm-3n", "share_of_atoms": 0.727, "formation_energy_eV_per_atom": -0.344, "structure_is_by_analogy": true}, {"formula": "Ti2Sb", "space_group": "Cmce", "share_of_atoms": 0.273, "formation_energy_eV_per_atom": -0.551, "structure_is_from": "our own calculations"}], "energy_above_that_mixture_meV_per_atom": 47}, "run_times": {"relaxation_and_ground_state": ["The learned potential PET-MAD, first guess at the structure, which DFT may not use (11 atoms): 13 s on 4 vCPUs (AMD EPYC).", "r²SCAN single point, 3 runs (11 atoms): from 16 s (240 k-points, light settings) to 24 s (60 k-points, spin-polarised) on 4 vCPUs, summing to 59 s.", "r²SCAN single point, 46 runs (spin-polarised): from 13 s (11 atoms, 240 k-points, light settings) to 1.8 min (22 atoms, 120 k-points, light settings) on 16 vCPUs, summing to 31 min.", "r²SCAN relaxation, 4 runs (11 atoms, 192 k-points, spin-polarised): from 28 s (6 steps) to 76 s (7 steps) on 16 vCPUs, summing to 3.4 min.", "r²SCAN single point, 4 runs (22 atoms, spin-polarised, light settings): from 64 s (120 k-points) to 1.9 min (128 k-points) on 16 vCPUs (AMD EPYC), summing to 6.1 min.", "r²SCAN single point with band energies (11 atoms, 450 k-points, bands at 282 k-points, spin-polarised): 72 s on 16 vCPUs (AMD EPYC).", "r²SCAN single point with density of states (11 atoms, 100 k-points, 800-point k-mesh for the density of states, spin-polarised): 19 s on 16 vCPUs (AMD EPYC).", "r²SCAN+SOC single point with density of states (11 atoms, 100 k-points, 800-point k-mesh for the density of states): 1.7 min on 16 vCPUs (AMD EPYC).", "Together these used 12 vCPU-hours."]}}